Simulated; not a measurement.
{"step": "CH2CO* → CHCO* + H*", "face": "Ir(111)", "about": "Part of a network of reactions for the thermal atomic layer deposition of Ir on itself. The slab was cut from the crystal at rev-vdW-DF2's lattice (a = 3.859 Å), and is 11.1 Å thick, with its lowest 67% of atoms held. In rev-vdW-DF2's tests of this slab with Cl, CO and an adatom, a finer k-mesh than the energies' moved an energy of adsorption by up to 0.02 eV (1.0%), a wider cell (where the site was the same) by 0.05 eV (2.3%), and more held layers by 0.06 eV (2.9%), where the percentages are of those energies' mean size.", "method": "Plane-wave PAW DFT in our DFT code. rev-vdW-DF2 made the structures and vibrations, from starts that learned potentials proposed, and r²SCAN+rVV10, optB88-vdW and RPBE are single points on those structures. optB88-vdW is close kin to rev-vdW-DF2, so their agreement shows little, and RPBE has no dispersion, so it binds large fragments too weakly. A star marks what is adsorbed. Each fragment is alone in its cell on a clean face, where a film that grows is crowded and rough. Energies are electronic, with no zero-point energy unless they say so. The slab is Ir96, with its lowest 64 atoms held, in a cell of 1.03 nm² by 27.5 Å, with a dipole correction. Its k-mesh is 2×2 shifted for structures and 3×3 shifted for energies, which are extrapolated from a Gaussian smearing of 0.2 eV. Each energy had a search for lower electronic states. rev-vdW-DF2's also tested for a magnet, and the other methods have spin only where it found one. Wavenumbers are with the slab held still, so by the reduced mass the stretch of a bond to one of its atoms is too low, by up to about half where that atom is much the lighter. Reactants and products are each at their lowest found, and apart, from runs that aren't among those timed here. Free molecules and solids were relaxed in rev-vdW-DF2 too, in cells and meshes of their own, and each method has one cutoff for them and the slab. Atoms count as bonded within 1.22 times the sum of their covalent radii plus 0.1 Å, and hollows of different stacking aren't told apart.", "search": "The learned potential PET-MAD began 18 scans and 40 guesses with the bonds half made, and refined the lowest, which it also tried at 24 other places. DFT tried 2 of the lowest paths, and a lower one may exist. Moves between sites and conformers are taken to be faster than the step. One calculator jumped between all these structures, which is the likely cause of any warning on its trajectory's energy.", "known_errors": ["Against 15 barriers of small molecules on Ru, Rh, Ir and NiAl, derived from measurements (three are those of functionals that match molecular beams, one of them RPBE), the mean absolute error was 0.41 eV (46% of the mean size) in rev-vdW-DF2, 0.50 (55%) in r²SCAN+rVV10, 0.35 (39%) in optB88-vdW and 0.16 (18%) in RPBE. On average rev-vdW-DF2 put the 7 from the gas 0.56 eV (77%) too low, the 5 splittings on the surface 0.29 eV (31%) too low and the 3 recombinations 0.28 eV (22%) too high. In rev-vdW-DF2, 29 differences between them of over 0.2 eV (0.87 on average) were 58% off, and 86% had the right sign. So rev-vdW-DF2 missed our pass mark (0.2 eV and 25%, with differences under 50% off and 85% right in sign). RPBE met it. Trends between faces are barely tested. No measured case had a halogen, a precursor or a large ligand, or was on Mo or a silicide.", "A random 162 steps were searched again on PET-MAD alone, about three times as hard and from another seed. In rev-vdW-DF2 its top was over 0.1 eV lower (about 14% of a typical barrier) in 24, and that much higher in 11. Only 10 of the lower ones were converged saddles that lead to the products, and those were at most 0.5 eV lower.", "As a test of the program alone, VASP made r²SCAN+rVV10 single points on the same structures for 1099 steps of smaller fragments without spin. Its barriers differed from our DFT code's by a mean 0.004 eV (0.6% of their mean size), and by at most 0.03."], "outcome": "The top is a saddle that was converged on DFT's forces, with a negative curvature along its mode. DFT relaxations from its two sides gave the structures before and after it. Those could stop at 0.05 eV/Å, so either may be a shelf and no true minimum.", "top_above_the_reactants_eV": {"rev-vdW-DF2": 0.38, "r²SCAN+rVV10": 0.45, "optB88-vdW": 0.42, "RPBE": 0.26, "range": "0.19 eV, 50% of their mean size (0.07 eV without RPBE)"}, "top_above_the_free_molecule_eV": {"rev-vdW-DF2": -1.46, "r²SCAN+rVV10": -1.73, "optB88-vdW": -1.32, "RPBE": -0.6, "range": "1.13 eV, 88% of their mean size (0.41 eV without RPBE)", "signs": "agree"}, "reaction_energy_eV": {"rev-vdW-DF2": -0.23, "r²SCAN+rVV10": -0.17, "optB88-vdW": -0.22, "RPBE": -0.35, "range": "0.18 eV, 74% of their mean size (0.06 eV without RPBE)", "signs": "agree"}, "rates": {"about": "By transition-state theory, at kT/h over the highest in free energy of the top and the two sides, with no tunnelling, diffusion or count of equivalent paths. Where two fragments meet, a constant is per site, and is to be multiplied by both coverages. The adsorbate's atoms vibrate harmonically on a rigid slab, with imaginary modes and those under 50 cm⁻¹ raised to that, which understates the entropy of what is loosely bound.", "°C": [200, 300, 400], "forward": {"rev-vdW-DF2_zero_point_change_to_the_top_eV": -0.15, "rev-vdW-DF2_prefactor_over_the_top_at_300_°C_per_s": "2.5e+13", "log10_rate_constant_per_s": {"rev-vdW-DF2": [10.8, 11.3, 11.7], "r²SCAN+rVV10": [10.1, 10.7, 11.2], "optB88-vdW": [10.3, 10.9, 11.4], "RPBE": [12.1, 12.4, 12.6], "range": [2.0, 1.7, 1.4], "range_without_RPBE": [0.7, 0.6, 0.5]}}, "backward": {"rev-vdW-DF2_zero_point_change_to_the_top_eV": -0.02, "rev-vdW-DF2_prefactor_over_the_top_at_300_°C_per_s": "5.6e+12", "log10_rate_constant_per_s": {"rev-vdW-DF2": [6.4, 7.5, 8.3], "r²SCAN+rVV10": [6.3, 7.4, 8.2], "optB88-vdW": [6.0, 7.2, 8.0], "RPBE": [6.4, 7.5, 8.3], "range": [0.4, 0.3, 0.3], "range_without_RPBE": [0.4, 0.3, 0.3]}}, "from_the_gas": {"about": "Of an ideal gas that is trapped at every collision, and then either leaves or takes this step, on 15 sites a nm².", "collisions_per_site_and_s_at_10_Pa": [12000.0, 11000.0, 10000.0], "log10_chance_per_collision": {"rev-vdW-DF2": [0.0, 0.0, 0.0], "r²SCAN+rVV10": [0.0, 0.0, 0.0], "optB88-vdW": [0.0, 0.0, 0.0], "RPBE": [0.0, 0.0, -0.2], "range": [0.0, 0.0, 0.2], "range_without_RPBE": [0.0, 0.0, 0.0]}}}, "in_rev-vdW-DF2": {"apart": {"CH2CO*": "C to 1 Ir; C to 3 Ir; O to 1 Ir", "CHCO*": "C to 2 Ir; C to 1 Ir", "H*": "H to 1 Ir"}, "along_the_path": {"before": {"eV_against_the_top_on_the_structures_mesh": -0.32, "parting_C1–H2_Å": 1.1, "bonded": "C to 1 Ir (×2)"}, "top": {"eV_against_the_top_on_the_structures_mesh": 0.0, "parting_C1–H2_Å": 1.43, "bonded": "C to 2 Ir; H to 1 Ir; C to 1 Ir"}, "after": {"eV_against_the_top_on_the_structures_mesh": -0.52, "parting_C1–H2_Å": 2.81, "bonded": "C to 2 Ir; H to 2 Ir; C to 1 Ir"}}, "at_the_top": {"bonds_to_the_slab_Å": {"C1–Ir(s)": [2.1, 2.2], "H2–Ir(s)": [1.68], "C4–Ir(s)": [2.06]}, "own_bonds_Å": {"C1–H3": 1.1, "C1–C4": 1.49, "C4–O5": 1.2}, "bader_charge_e": -0.26, "bader_charges_e": {"C1": -0.23, "H2": 0.04, "H3": 0.1, "C4": 0.89, "O5": -1.05}, "work_function_eV": {"clean": 5.75, "with_it": 5.78}, "d_band_centre_of_the_bonded_atoms_when_clean_eV": -2.13, "largest_move_of_a_slab_atom_Å": 0.12, "wavenumbers_cm-1": "637i 67 177 272 310 461 476 625 647 906 978 1104 1703 1880 2965", "structure_Å": "C1 0.00 0.00 1.74; H2 0.45 1.36 1.79; H3 -0.68 0.17 2.59; C4 1.23 -0.81 2.00; O5 1.65 -1.26 3.03; Ir(s) -0.85 -0.98 0.09; Ir(s) 0.52 1.39 0.11; Ir(s) 1.96 -1.04 0.09"}}, "notes": ["No barrier was sought between the gas and its adsorbed state."], "run_times": ["a search for a fragment's poses with the learned potential PET-MAD (101 atoms): 190 s on 16 vCPUs (AMD EPYC).", "a search for a step's saddles with the learned potential PET-MAD (101 atoms): 957 s on 16 vCPUs (AMD EPYC).", "rev-vdW-DF2 search for a saddle and its ends in our DFT code, with the learned potential PET-MAD choosing the steps (101 atoms): 679 s on 16 vCPUs (AMD EPYC).", "rev-vdW-DF2 relaxation of a slab in our DFT code (96 atoms): 58 s on 16 vCPUs (AMD EPYC).", "rev-vdW-DF2 single point on a slab in our DFT code, with a search for lower electronic states, 3 runs (96 to 101 atoms): 30 to 457 s each on 16 vCPUs (AMD EPYC).", "r²SCAN+rVV10 single point on a slab in our DFT code, with a search for lower electronic states, 2 runs (96 to 101 atoms): 206 to 277 s each on 16 vCPUs (AMD EPYC).", "optB88-vdW single point on a slab in our DFT code, with a search for lower electronic states, 2 runs (96 to 101 atoms): 52 to 78 s each on 16 vCPUs (AMD EPYC).", "RPBE single point on a slab in our DFT code, with a search for lower electronic states, 2 runs (96 to 101 atoms): 39 to 65 s each on 16 vCPUs (AMD EPYC).", "rev-vdW-DF2 force constants of an adsorbate by finite differences in our DFT code (101 atoms): 574 s on 16 vCPUs (AMD EPYC)."]}